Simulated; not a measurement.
{"formula": "C9H14Br4", "space_group": "P-1", "property": "relaxed structure and formation energy", "method": {"name": "r²SCAN+rVV10", "program": "dft", "known_error": "On molecular and organic crystals with hydrogen in our tests, none with a Hubbard U, it put 14 formation energies 0.1 eV per atom below their measured enthalpies, and made volumes 5% too small, on average. Its competing phases and elements may have used any of our builds. Put on one zero, their energies agreed within 0.13 meV per atom in nine of ten, but about one magnetic run in fifty ended in another state."}, "notes": ["The hull is built from a list of measured and predicted phases of these elements, in the same method. Most of those were relaxed by a learned potential and then loosely by DFT, which in a few left the potential's cell as it was.", "The formation energy leaves out zero-point energy, which matters with so much hydrogen.", "The cohesive energy is relative to free atoms, and not to free molecules.", "An organic compound can lie far above the hull and still keep, since its bonds change only over high barriers.", "The groups are judged by their atoms' distances, and leave out bonds to metals.", "A label such as C1 counts that element's sites, in the structure's order.", "The formation energy is relative to graphite, H₂ molecules and solid Br₂.", "Our list of phases has no other structure of this formula, so none was compared.", "In a crystal of molecules, the gap in r²SCAN+rVV10 was typically 35 to 45% narrower than by G₀W₀ in our tests."], "values": {"formation_energy_eV_per_atom": -0.106, "energy_above_hull_meV_per_atom": 92, "cohesive_energy_eV_per_atom": 4.11, "band_gap_eV": 3.74, "gap_is_direct": false, "least_direct_gap_eV": 3.78, "density_g_per_cm3": 2.46, "volume_Å3_per_atom": 11.06, "magnetic_order": "none", "covalent_groups_of_non_metals_per_formula_unit": {"C9H14Br4": 1}, "dimensions_of_bonding": 0, "is_polar": false, "nearest_neighbours_Å": {"C–H": 1.09, "C–C": 1.51, "C–Br": 1.96}, "neighbours": {"C1, C3, C4, C6, C7 and C9": "2 H at 1.09 to 1.10 Å (105 to 107° apart) and 2 C at 1.51 to 1.54 Å (C–C–C 114 to 119°)", "C2": "1 H at 1.09 Å, 2 C at 1.51 Å (C–C–C 117°) and 1 Br at 2.01 Å", "C5": "1 H at 1.10 Å and 3 C (1 at 1.53 and 2 at 1.54 Å)", "C8": "1 C at 1.53 Å and 3 Br (2 at 1.96 and 1 at 1.97 Å)", "H1, H2, H3, H4, H5, H6, H7, H8, H9, H10, H11, H12, H13 and H14": "1 C at 1.09 to 1.10 Å", "Br1, Br2, Br3 and Br4": "1 C at 1.96 to 2.01 Å"}, "lowest_mixture_of_other_formulas": [{"formula": "CH4", "space_group": "I-43m", "share_of_atoms": 0.463, "formation_energy_eV_per_atom": -0.258, "structure_is_from": "the Materials Project"}, {"formula": "HBr", "space_group": "Cmc2_1", "share_of_atoms": 0.296, "formation_energy_eV_per_atom": -0.264, "structure_is_from": "the Materials Project"}, {"formula": "C", "share_of_atoms": 0.241}], "energy_above_that_mixture_meV_per_atom": 92}, "structure": {"cell": {"a": 7.259, "b": 9.118, "c": 9.326, "alpha": 100.82, "beta": 91.84, "gamma": 99.24}, "sites": [["C", "2i", 0.0166, 0.2676, 0.253], ["C", "2i", 0.0511, 0.8337, 0.6413], ["C", "2i", 0.082, 0.7807, 0.9], ["C", "2i", 0.2476, 0.8315, 0.5927], ["C", "2i", 0.2876, 0.7597, 0.9147], ["C", "2i", 0.307, 0.6756, 0.5557], ["C", "2i", 0.3286, 0.612, 0.8197], ["C", "2i", 0.3488, 0.7695, 0.0751], ["C", "2i", 0.4198, 0.6318, 0.6775], ["H", "2i", 0.006, 0.3848, 0.3009], ["H", "2i", 0.002, 0.7139, 0.9704], ["H", "2i", 0.0318, 0.9502, 0.6811], ["H", "2i", 0.0719, 0.8991, 0.9422], ["H", "2i", 0.1651, 0.2655, 0.2395], ["H", "2i", 0.185, 0.5875, 0.5169], ["H", "2i", 0.2007, 0.5275, 0.7984], ["H", "2i", 0.2634, 0.8888, 0.5], ["H", "2i", 0.3422, 0.9053, 0.6803], ["H", "2i", 0.3776, 0.8564, 0.8848], ["H", "2i", 0.3955, 0.6753, 0.4631], ["H", "2i", 0.4249, 0.5634, 0.882], ["H", "2i", 0.466, 0.5249, 0.6326], ["H", "2i", 0.4525, 0.2836, 0.2948], ["Br", "2i", 0.1311, 0.2279, 0.5356], ["Br", "2i", 0.2296, 0.5928, 0.1496], ["Br", "2i", 0.2881, 0.9504, 0.2025], ["Br", "2i", 0.3774, 0.2175, 0.901]], "relaxed_in": "r²SCAN+rVV10", "before_relaxation": {"source": "a measured one from the Crystallography Open Database", "space_group": "P-1", "cell": {"a": 7.327, "b": 9.282, "c": 9.415, "alpha": 100.61, "beta": 92.64, "gamma": 98.73}, "sites": [["C", "2i", 0.0186, 0.2652, 0.254], ["C", "2i", 0.0472, 0.8329, 0.6392], ["C", "2i", 0.0808, 0.7806, 0.8978], ["C", "2i", 0.2426, 0.8288, 0.5925], ["C", "2i", 0.2852, 0.7594, 0.9134], ["C", "2i", 0.3003, 0.675, 0.5576], ["C", "2i", 0.3241, 0.6135, 0.8202], ["C", "2i", 0.347, 0.7676, 0.0727], ["C", "2i", 0.4134, 0.6308, 0.6785], ["H", "2i", 0.0025, 0.3684, 0.2944], ["H", "2i", 0.0108, 0.7235, 0.9624], ["H", "2i", 0.039, 0.9379, 0.6841], ["H", "2i", 0.0749, 0.8868, 0.9335], ["H", "2i", 0.1527, 0.265, 0.2453], ["H", "2i", 0.1869, 0.5999, 0.5307], ["H", "2i", 0.2058, 0.5436, 0.7962], ["H", "2i", 0.2555, 0.8745, 0.5056], ["H", "2i", 0.3306, 0.8916, 0.6706], ["H", "2i", 0.3619, 0.8437, 0.8799], ["H", "2i", 0.3735, 0.6709, 0.4715], ["H", "2i", 0.4065, 0.5682, 0.879], ["H", "2i", 0.453, 0.5353, 0.6381], ["H", "2i", 0.473, 0.294, 0.2963], ["Br", "2i", 0.1317, 0.2274, 0.5346], ["Br", "2i", 0.2306, 0.5971, 0.1473], ["Br", "2i", 0.2902, 0.9462, 0.1975], ["Br", "2i", 0.3841, 0.2212, 0.9025]]}}, "measured": ["Measured at 150 K: a = 7.327 Å, b = 9.282 Å, c = 9.415 Å, α = 100.61°, β = 92.64° and γ = 98.73° (Eckenhoff and Pintauer, Dalton transactions, 2011; COD 7015876). The relaxed volume is 3.7% smaller. In the measured cell, the relaxed fractional coordinates put every atom but H within 0.06 Å of its measured place, and every H within 0.19 Å. A measured place of H is often rough, above all where it was found with X-rays, which hardly see H and put it too near the atom that it is bonded to."], "notes_on_the_results": {"notes": ["DFT reaches this structure both by itself and after a learned potential has taken the relaxation's first steps. No distortion of lower symmetry was looked for, except any that an order of spins or orbitals brings, so the crystal may be unstable against one.", "The strongest bonds, judged by their lengths, form separate C₉H₁₄Br₄ groups, and the shortest contact between those is H–H at 2.11 Å. Between atoms other than H it is C–Br at 3.44 Å.", "No moments survive from a start with parallel spins.", "The band gap is indirect, from the zone-boundary point k = (0, 0.5, 0) to the zone-boundary point k = (0, 0, 0.5). The least direct gap lies at a point near k = (−0.06, 0.31, 0.21). Here k is in the reciprocal axes of the conventional cell."]}, "run_times": {"relaxation_and_ground_state": ["The learned potential PET-MAD, first guess at the structure, which DFT may not use (54 atoms): 24 s on 4 vCPUs (Intel Xeon).", "r²SCAN+rVV10 single point, 2 runs (54 atoms, 18 k-points, spin-polarised): 12 to 14 s each on 16 vCPUs (AMD EPYC).", "r²SCAN+rVV10 relaxation, 4 runs (54 atoms): from 11 s (12 k-points, 6 steps) to 23 s (72 k-points, 2 steps) on 16 vCPUs (AMD EPYC), summing to 68 s.", "r²SCAN+rVV10 single point with band energies, 2 runs (54 atoms, 18 k-points): 12 s (bands at 30 k-points) and 16 s (bands at 78 k-points) on 16 vCPUs (AMD EPYC).", "Together these used 34 vCPU-minutes."]}}